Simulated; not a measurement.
{"formula": "Ag6HfF12", "space_group": "R-3", "property": "magnetic moments under pressure", "method": {"name": "r²SCAN, from cells of slightly less and more volume with the shape and atoms relaxed, at 0 K", "program": "dft", "known_error": "In our tests of r²SCAN on three strongly magnetic metals, the net moment's fall with pressure was within 12% of the measured one in two of them, but three times too small in YFe₂, and in 29 crystals whose d ln m/d ln V was 1 or more, another meta-GGA found no magnetic order in half, and typically differed by a factor of two in the rest."}, "notes": ["The values leave out spin–orbit coupling.", "The remaining notes are on the crystal's structure and ground state.", "Without a U, r²SCAN can turn an insulating oxide or halide with moments into a metal.", "r²SCAN can give a metal moments that are too large, or that the real one lacks, and can choose the wrong order."], "structure": {"cell": {"a": 10.19, "c": 9.684}, "sites": [["Ag", "18f", 0.0374, 0.2461, 0.6449], ["Hf", "3a", 0, 0, 0], ["F", "18f", 0.0172, 0.2312, 0.3974], ["F", "18f", 0.049, 0.1815, 0.8838]], "relaxed_in": "r²SCAN", "starting_structure": "a calculated one from the Alexandria database"}, "values": {"log_moment_slope_with_log_volume": 0.02, "hydrostatic_bulk_modulus_GPa": 60.3}, "ground_state": {"method": "r²SCAN", "program": "dft", "energy_above_hull_meV_per_atom": 28, "magnetic_order": "ferromagnetic"}, "notes_on_the_results": {"notes": ["With 2% less and more volume (steps of 0.02 in ln V), and the shape and atoms relaxed, in the same magnetic order, the pressure changes by +1.28 and −1.13 GPa, which is a bulk modulus of 60.3 GPa. Each 1% of volume changes a by 0.41% and c by 0.18%.", "The integral of the spin density's size, which is 0.11 μB per atom, changes by −0.04% when squeezed and by +0.05% when stretched, so d ln m/d ln V is 0.02. The net moment doesn't change.", "The remaining notes are on the crystal's structure and ground state.", "The ground state's Fermi level lies about 0.3 eV below a gap of about 1.7 eV, with 2 holes between them for every 19 atoms."]}, "run_times": {"this_property": ["r²SCAN relaxation in a fixed cell, 7 runs (19 atoms, 320 k-points, spin-polarised): from 29 s (1 step) to 1.8 min (5 steps) on 16 vCPUs (AMD EPYC), summing to 6.2 min."]}}